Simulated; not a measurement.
{"formula": "In5Ga2Sn2", "space_group": "C2/m", "property": "relaxed structure and formation energy", "method": {"name": "r²SCAN", "program": "dft", "known_error": "On alloys and other crystals with few anions or none in our tests, it missed measured formation enthalpies by 0.05 eV per atom and volumes by 1.5% on average. Its competing phases and elements may have used any of our builds. Put on one zero, their energies agreed within 0.13 meV per atom in nine of ten, but about one magnetic run in fifty ended in another state."}, "notes": ["The hull is built from a list of measured and predicted phases of these elements, in the same method. Most of those were relaxed by a learned potential and then loosely by DFT, which in a few left the potential's cell as it was.", "The states at the Fermi level are averaged over about 0.1 eV.", "A label such as In1 counts that element's sites, in the structure's order.", "The formation energy is relative to tetragonal In, α-Ga and grey Sn.", "Our list of phases has no other structure of this formula, so none was compared.", "r²SCAN puts grey tin, the reference for Sn, about 0.1 eV per atom too far below white tin, the metal (against the real difference in Mehl et al., arXiv:2010.07168). So a metal's formation energy can be about 0.1 eV too high for each Sn atom, as our fit to measured intermetallics also finds, with a wide scatter. That changes its energy above the hull only where elemental Sn is a competing phase."], "structure": {"cell": {"a": 13.598, "b": 4.523, "c": 7.7, "beta": 97.04}, "sites": [["In", "2a", 0, 0, 0], ["In", "4i", 0.148, 0, 0.5494], ["In", "4i", 0.3315, 0, 0.9207], ["Ga", "4i", 0.2468, 0, 0.2571], ["Sn", "4i", 0.466, 0, 0.291]], "relaxed_in": "r²SCAN", "before_relaxation": {"source": "a calculated one from the Alexandria database", "space_group": "C2/m", "cell": {"a": 13.356, "b": 4.43, "c": 8.156, "beta": 100.02}, "sites": [["In", "2a", 0, 0, 0], ["In", "4i", 0.1314, 0, 0.5133], ["In", "4i", 0.3209, 0, 0.9252], ["Ga", "4i", 0.2642, 0, 0.2719], ["Sn", "4i", 0.484, 0, 0.2818]]}}, "values": {"formation_energy_eV_per_atom": 0.06, "energy_above_hull_meV_per_atom": 71, "cohesive_energy_eV_per_atom": 2.63, "band_gap_eV": 0.0, "states_at_fermi_level_per_eV_per_atom": 0.34, "unenhanced_sommerfeld_coefficient_mJ_per_K2_per_mol_of_atoms": 0.79, "density_g_per_cm3": 6.72, "volume_Å3_per_atom": 26.11, "magnetic_order": "none", "formation_energy_with_spin_orbit_eV_per_atom": 0.06, "band_gap_with_spin_orbit_eV": 0.0, "states_at_fermi_level_with_spin_orbit_per_eV_per_atom": 0.33, "dimensions_of_bonding": 3, "is_polar": false, "nearest_neighbours_Å": {"In–Ga": 2.76, "Ga–Sn": 2.96, "In–In": 3.22}, "neighbours": {"In1": "4 In at 3.22 Å and 4 Sn at 3.26 Å", "In2": "3 Ga (1 at 2.76 and 2 at 2.98 Å), 2 Sn at 3.08 Å and 1 In at 3.56 Å", "In3": "3 Ga (2 at 2.79 and 1 at 2.96 Å), 2 Sn at 3.19 and 3.37 Å and 5 In (2 at 3.22, 2 at 3.49 and 1 at 3.56 Å)", "Ga": "6 In at 2.76 to 2.98 Å and 1 Sn at 2.96 Å", "Sn": "1 Ga at 2.96 Å, 6 In at 3.08 to 3.37 Å and 1 Sn at 3.24 Å"}, "lowest_mixture_of_other_formulas": [{"formula": "In", "space_group": "Cmce", "share_of_atoms": 0.556, "formation_energy_eV_per_atom": -0.019, "lies_below_the_elements_reference": true, "structure_is_by_analogy": true}, {"formula": "Ga", "share_of_atoms": 0.222}, {"formula": "Sn", "share_of_atoms": 0.222}], "energy_above_that_mixture_meV_per_atom": 71}, "notes_on_the_results": {"notes": ["DFT reaches this structure both by itself and after a learned potential has taken the relaxation's first steps. No distortion of lower symmetry was looked for, except any that an order of spins or orbitals brings, so the crystal may be unstable against one.", "The values with spin–orbit coupling rest on a further run, with no atom moved. All the others leave it out. The coupling's change in the states at the Fermi level is only rough, above all near a band's edge, since its tetrahedra aren't corrected for the bands' curvature.", "No moments survive from a start with parallel spins."]}, "run_times": {"relaxation_and_ground_state": ["The learned potential PET-MAD, first guess at the structure, which DFT may not use (9 atoms): 13 s on 4 vCPUs (Intel Xeon).", "r²SCAN single point, 3 runs (9 atoms): from 21 s (45 k-points, spin-polarised) to 22 s (162 k-points, light settings) on 4 vCPUs (Intel Xeon), summing to 64 s.", "r²SCAN single point, 2 runs (9 atoms): 11 s (432 k-points) and 14 s (162 k-points, spin-polarised, light settings) on 16 vCPUs (Intel Xeon).", "r²SCAN relaxation, 2 runs (9 atoms): 12 s (72 k-points, 10 steps) and 46 s (192 k-points, 11 steps) on 16 vCPUs (Intel Xeon).", "r²SCAN single point with band energies (9 atoms, 200 k-points, bands at 264 k-points): 20 s on 16 vCPUs (Intel Xeon).", "r²SCAN single point with density of states (9 atoms, 96 k-points, 768-point k-mesh for the density of states): 17 s on 16 vCPUs (Intel Xeon).", "r²SCAN+SOC single point with density of states (9 atoms, 96 k-points, 768-point k-mesh for the density of states): 42 s on 16 vCPUs (Intel Xeon).", "Together these used 48 vCPU-minutes."]}}